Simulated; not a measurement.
{"formula": "W2Ru5AlB2", "space_group": "P4/mbm", "property": "orbital make-up of the electronic states", "method": {"name": "r²SCAN, with Löwdin's projections of the states", "program": "our DFT code", "known_error": "In our tests on 61 crystals, our DFT code and VASP agreed within 0.05 eV on a centre and 1 point on a share nine times in ten, but another choice of orbitals often changes a share by 10 to 60% of itself, and typically moves a centre by 0.1 eV, or by 0.3 for an early metal's d and 0.7 for a metal's p."}, "notes": ["Our DFT code projects the states on free atoms' orbitals, made orthogonal by Löwdin's method, and our own script averages over energy, so counts and shares are approximate.", "A shell's centre is the mean energy of the middle 80% of its filled states, over all its element's atoms, and its marks are the means around their 10% and 90% points. Its count includes its share of the bonds, so a formally empty shell has one too.", "Energies are from the Fermi level, and states are counted down to −12 eV, or −17 for W 5d, Al 3p and B 2p. A shell may have gaps between its marks, so its centre is a mean and needn't be a level. Weight in a distant band can pull a mark far out, and the centre too.", "Densities of states are of both spins, and are converged to about 5%, except beside narrow peaks and in dips. Those at the Fermi level are averaged over about 0.1 eV, so beside a steep edge they take in its tail.", "The rest of the states lies in shells that aren't named, such as most elements' outer s, or in no orbital, as between the atoms. Most metals' empty p shells aren't projected on, so their neighbours' counts and shares take in part of that weight.", "These states are calculated without spin–orbit coupling, which would split W 5d."], "structure": {"cell": {"a": 9.233, "c": 2.893}, "sites": [["W", "4g", 0.1787, 0.6787, 0], ["Ru", "2c", 0, 0.5, 0.5], ["Ru", "8j", 0.0677, 0.2155, 0.5], ["Al", "2a", 0, 0, 0], ["B", "4g", 0.3748, 0.8748, 0]], "relaxed_in": "r²SCAN", "starting_structure": "a calculated one from the Alexandria database"}, "values": {"filled_shells": {"W 5d": {"electrons_per_atom": 4.6, "centre_eV": -3.24, "lower_mark_eV": -6.0, "upper_mark_eV": -0.9}, "Ru 4d": {"electrons_per_atom": 7.3, "centre_eV": -3.36, "lower_mark_eV": -6.4, "upper_mark_eV": -1.1}, "Al 3p": {"electrons_per_atom": 2.1, "centre_eV": -3.94, "lower_mark_eV": -7.1, "upper_mark_eV": -1.5}, "B 2p": {"electrons_per_atom": 2.4, "centre_eV": -5.03, "lower_mark_eV": -7.2, "upper_mark_eV": -2.1}}, "states_at_the_fermi_level_per_eV_per_atom": 0.21, "mean_states_per_eV_per_atom_in_ranges_from_the_fermi_level": {"−1.5 to 0 eV": 0.61, "−0.3 to 0 eV": 0.22, "0 to 0.3 eV": 0.22, "0 to 1.5 eV": 0.6}, "shares_at_the_fermi_level_percent": {"Ru 4d": 53, "W 5d": 30, "B 2p": 5, "Al 3p": 2, "the rest": 10}, "states_at_the_fermi_level_per_eV_per_atom_of_its_element": {"W 5d": 0.31, "Ru 4d": 0.22, "Al 3p": 0.051, "B 2p": 0.047}}, "ground_state": {"method": "r²SCAN", "program": "our DFT code", "energy_above_hull_meV_per_atom": 0, "magnetic_order": "none"}, "notes_on_the_results": {"notes": ["Within 1.5 eV of the Fermi level the density of states, per eV and atom and averaged over about 0.1 eV, is highest (1.18) at −1.45 eV. Within 1.5 eV of the Fermi level it is lowest (0.21) at +0.10 eV."]}, "run_times": {"this_property": ["Our DFT code, r²SCAN single point with density of states (20 atoms, 192 k-points, 1,127-point k-mesh for the density of states): 37 s on 16 vCPUs (AMD EPYC)."]}}